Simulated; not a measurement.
{"formula": "Ga4TiO8", "space_group": "C2/m", "property": "point defect", "of": {"defect": "interstitial Ti"}, "method": {"name": "r²SCAN supercell at one k-point, searched from several starting structures in PBEsol, relaxed in VASP, given its energies by single points in our DFT code, corrected for its size, and set against HSE06's band edges", "program": "VASP 6.6.1 for the supercells' structures, with our DFT code for their energies, our DFT code for the band edges and the permittivity, and pydefect 0.10.1 for the correction", "known_error": "This sort of defect wasn't checked systematically, but donors' levels deeper than 0.1 eV were 0.4 eV from measured ones on average, and anion vacancies' 0.6 eV; formation energies were 0.5 eV off for Schottky and Frenkel pairs, nearly all in halides, and a like calculation of neutral oxygen vacancies was 0.8 eV off. All those tests but the oxygen vacancies' had VASP's energies for the supercells, and not our DFT code's. The cells weren't relaxed again in our DFT code, which would usually change the energies only slightly. A capture's relaxation and emission peak are more sensitive to that."}, "notes": ["Charges from +4 to +2 were calculated, in a supercell of 65 atoms whose images lie 9.5 Å apart. There, at one mean-value k-point, away from Γ, VASP relaxed 23 defect structures with PBEsol, and then, with r²SCAN, the best at each charge that the defect held. A relaxation stops, often at its first step in the second functional, once it is predicted to gain under 4 meV more in the first or 8 meV in the second, and that gain is counted. One that runs out of steps may have up to 50 meV left. The size correction (after Kumagai and Oba) uses a static permittivity of 10 to 79 by axis.", "The remaining notes are on the crystal's structure and ground state.", "The gap in r²SCAN is typically 20 to 30% too narrow, by our tests."], "caution": "Some of these results are doubtful; see the notes after them.", "structure": {"cell": {"a": 12.234, "b": 3.023, "c": 9.495, "beta": 124.29}, "sites": [["Ga", "4i", 0.2402, 0, 0.6362], ["Ga", "4i", 0.4642, 0, 0.2877], ["Ti", "2a", 0, 0, 0], ["O", "4i", 0.1076, 0, 0.6891], ["O", "4i", 0.1657, 0, 0.2202], ["O", "4i", 0.3547, 0, 0.5406], ["O", "4i", 0.4428, 0, 0.0794]], "relaxed_in": "r²SCAN", "starting_structure": "a calculated one from the Materials Project"}, "values": {"host_band_gap_eV": 4.26, "stable_charges": [4, 3, 2, 1], "further_charges_may_be_stable": true, "transition_levels": [{"charges": "+4/+3", "above_valence_band_eV": 2.45, "below_conduction_band_eV": 1.81}, {"charges": "+3/+2", "above_valence_band_eV": 3.18, "below_conduction_band_eV": 1.08}, {"charges": "+2/+1", "above_valence_band_eV": null, "below_conduction_band_eV": null}], "formation_energy_with_fermi_level_at_valence_band_top_eV": {"+4": -10.17, "+3": -7.72, "+2": -4.54, "+1": null}, "formation_energy_with_fermi_level_in_mid_gap_eV": -1.65, "growth_for_these_energies": {"favours_the_defect": "most", "chemical_potentials_from_elements_at_0_K_eV": {"Ti": -3.26}, "in_equilibrium_with": ["solid Ga₂O₃ from the Materials Project", "solid TiO₂ from the Materials Project", "solid GaO from our own calculations"]}, "opposite_growth": {"chemical_potentials_from_elements_at_0_K_eV": {"Ti": -7.78}, "in_equilibrium_with": ["O₂ gas at 1000 K and 1 bar", "solid TiO₂ from the Materials Project"], "adds_to_formation_energy_eV": 4.52}, "unpaired_electrons": {"+4": 0, "+3": 1, "+2": null}, "capture_of_a_carrier": {"charge_before": 3, "captures": "hole", "zero_phonon_line_eV": 2.45, "relaxation_energy_eV": 0.99, "mean_phonon_energy_meV": 64, "huang_rhys_factor": 15.5, "classical_barrier_to_nonradiative_capture_eV": 0.54, "emission_peak_if_radiative_eV": 1.46, "emission_width_at_300_K_eV": 0.64}}, "ground_state": {"method": "r²SCAN", "program": "our DFT code", "energy_above_hull_meV_per_atom": 5, "magnetic_order": "none"}, "notes_on_the_results": {"notes": ["Aligned by the mean electrostatic potential, HSE06's valence-band top lies 0.79 eV below r²SCAN's, and its conduction-band bottom 0.51 eV above r²SCAN's, whose gap is 2.97 eV with the supercell's settings. Unless it is said below, a deep level stays put while those edges move, so its depth changes by that edge's shift.", "The formation energies and levels are from single points in our DFT code with r²SCAN, at the same k-point, on the structures that VASP relaxed: the perfect cell's and the defect's at charges of +4, +3 and +2. The elements' energies are our DFT code's too, as the chemical potentials are. The structures, the spins, the orbitals that decide which states count, the band masses and the relaxation that follows a capture are VASP's. So are r²SCAN's own gap and band edges above, and the energy by which the perfect crystal traps a carrier, which therefore compares only roughly with the energies here.", "The level (+2/+1) isn't settled: at a charge of +1, its electron might trap itself in so polar a crystal, and no distortion that would trap it was calculated. It isn't known whether the defect can turn negative.", "At a charge of +4, it has 4 O at 1.94 to 2.04 Å. At a charge of +3, with one unpaired electron and 91% of the atoms' spin on one Ti, it has 7 O at 2.04 to 2.47 Å. At a charge of +2, it has 4 O at 1.83 to 1.93 Å, and one Ga atom has moved 2.7 Å away from it.", "These energies put the crystal 5 meV per atom above its competing phases of other formulas, which is within the functional's error, so it is taken as level with them, which narrows the chemical potentials' range or fixes them. From its element at 0 K, whatever else that would form, it costs 3.26 eV less.", "At a charge of +3 the defect can capture a hole from the valence-band top, which frees 2.45 eV. The atoms then move, by 1.4 amu^½ Å in mass-weighted distance, and give 0.99 eV to phonons, so the emission peaks at 1.46 eV. Of that relaxation, 0.41 eV is the correction for the cell's size, mostly for the ions' polarisation beyond it. The motion and its forces are only those within the cell. By the forces that set off that motion, the phonons' mean energy is 64 meV, and so the Huang–Rhys factor is 15. That makes the band 0.59 eV wide at half its height in the cold, and 0.64 eV at 300 K. The two states' parabolas cross 0.54 eV up, which is the classical barrier to capture without light. Any error in HSE06's gap passes into these energies. Stiff modes rule the phonons' mean energy, so the Huang–Rhys factor is a lower bound. This isn't the light of a transition within Ti's own d or f shells, which wasn't calculated. The hole is taken from its band's edge, though by this method it first traps itself in this crystal, by 0.85 eV, which would lower the zero-phonon line by as much. In our tests in GaN, this method's emission peaks were 0.15 to 0.9 eV too low.", "Where Ti has a partly filled d or f shell, its levels are less sure, since r²SCAN misplaces such a shell. The spin isn't settled, since with two unpaired electrons the charge of +2 lies only about 0.07 eV higher than with none. At charges of +4 and +2, eight of the structures began with this Ti exchanged with a nearby Ga. Low-lying results were relaxed at neighbouring charges too. The promising ones were relaxed with r²SCAN too, and were to count only where they lay over 0.05 eV below the best other structure. In VASP's runs with r²SCAN, those led to a lower structure than the rest of the search did, by 0.07 eV at +2. At +2 this Ti has taken the place of one Ga, and lies 0.11 Å from that site. So the defect is there really Ti on Ga's site, with an interstitial Ga 2.58 Å away. At +2 that Ga has 3 O at 2.08 Å. No barrier between the forms was calculated, so a higher one may persist, with other levels. With a shallow or a trapped carrier, the defect keeps the form that it has at the charge which binds that carrier. Not every stable charge has that form, and a level between two forms holds only in equilibrium, since the atoms have to change places. At +4 a structure with this Ti on Ga's site and one with it as an ordinary interstitial are about equally low, so which of them the defect takes is uncertain. At +2 a structure with this Ti on Ga's site and one with it as an ordinary interstitial are about equally low, so which of them the defect takes is uncertain. Once this Ti has the site of one Ga, and that atom lies about 3.3 Å away or more, the two are taken as separate defects, and aren't counted here. In PBEsol such a pair lies below the structure that is counted, by about 0.1 eV at +4, with the Ga 3.5 Å away, and 0.1 eV at +2, with the Ga 3.3 Å away. So there, and perhaps at other charges, the defect is only metastable. Once it has parted, its energies, levels and stable charges would be those two defects', and not these.", "Where this defect's charge is +2, an atom has left its site, or a carrier lies some way off, so the defect has no clear centre. The size correction's point charge is then put at whichever of several places, among the defect's parts, makes the correction largest. One point charge describes so extended a defect only roughly, so that energy and its levels are less sure.", "These further numbers aren't settled. With a calculated band mass of 1.2 free-electron masses, a hydrogen-like model would bind the electron at a charge of +1 by roughly 0.11 eV.", "Whether a charge more negative than +1 is stable isn't known, since that turns on an energy that this method can't give.", "These numbers aren't settled, and are only for information. With the Fermi level at the valence-band top, the formation energy came out at −0.38 eV or less at a charge of +1 and 3.85 eV or less at 0. A bound isn't a run's energy, but that of the next charge with a weakly bound carrier added.", "O₂ is taken as no richer than at 1000 K and 1 bar, and all else is at 0 K. With the Fermi level less than 2.57 eV above the valence-band top its energy is below zero, so it would form until it had pushed the Fermi level back.", "The size correction reaches 2.5 eV, so the energy at a charge of +4 and +3 is less sure. Each charge's spin was chosen at a k-point that splits degenerate levels, and in PBEsol unless another came close there, so a higher one may be the true one. Only its likeliest places were calculated, so a lower one may have been missed. Only the nearest neighbours are listed, so longer bonds may be left out. In such a compound of Ti, HSE06's gap may be too wide as well as too narrow, and the levels' depths err with it. The edges' error also passes into the formation energies of charged states, and of those with a shallow or localised carrier."]}, "run_times": {"this_property": ["Our DFT code, r²SCAN single point (13 atoms, 81 k-points): 9 s on 4 vCPUs (AMD EPYC).", "Our DFT code, HSE06 single point with band energies (13 atoms, 81 k-points, bands at 1 k-point): 51 s on 16 vCPUs (AMD EPYC).", "Our DFT code, r²SCAN single point with band energies (13 atoms, 135 k-points, bands at 4 k-points): 10 s on 4 vCPUs (AMD EPYC).", "Our DFT code, r²SCAN DFPT Γ-point phonons, permittivity and Born charges with their ground state (13 atoms, 81 k-points, further k-points of its own for the field's response): 31 s on 16 vCPUs (AMD EPYC).", "Our DFT code, r²SCAN DFPT Γ-point phonons with their ground state (13 atoms, 240 k-points): 30 s on 16 vCPUs (AMD EPYC).", "pydefect, finite-size charge corrections, 30 runs: 2 to 6 s each on 4 vCPUs, summing to 91 s.", "Our DFT code, r²SCAN single point, 4 runs (1 k-point): from 14 s (66 atoms, charged cell) to 49 s (66 atoms, spin-polarised, charged cell) on 4 vCPUs (Intel Xeon), summing to 1.7 min.", "Its runs, timed or not, include those on the perfect crystal, and any on an element, but not those behind its hull of competing phases."]}}